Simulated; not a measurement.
{"material": "amorphous Sc₁O₀.₉₁N₀.₃₉ on Ge", "family": "amorphous insulators on silicon, germanium and other cubic channels", "design": {"channel": "Ge", "host": "Sc", "guest": null, "share": 0.4, "nitrogen": 0.3}, "what": "one periodic stack of amorphous Sc₁O₀.₉₁N₀.₃₉ and Ge(001), with two interfaces", "formula": "Sc59Ge88N27O64", "method": "A stack is periodic, with two abrupt interfaces on Ge(001), and has no native oxide, interlayer, hydrogen or fixed charge. The insulator has just enough extra anions to take the electrons of the faces' cut bonds. The insulator was melted and quenched between the faces by the learned potential PET-MAD, with every mass set to 25 u, under restraints that keep the channel whole, its back bonds free of anions, the anions apart and the film unpolarised. Then r²SCAN relaxed it for up to about eight steps at one k-point, with the channel's inner planes held, and lined up the two sides by the potentials at their atoms. The insulator's edges are medians over 6 cells of the glass alone, which PET-MAD quenched and r²SCAN relaxed. They are from PBE0 with 1/ε∞ of exact exchange, in one snapshot of PET-MAD's zero-point and 300 K vibrations. The channel's edges are HSE06's at r²SCAN's lattice, with the valence edge raised as spin–orbit coupling raises r²SCAN's. The code is our DFT code, but for the channel's lattice and spin–orbit shift and the glass's ε∞, which are VASP's.", "check_against_measurements": {"summary": "This method failed its check, against internal photoemission from one group on 12 channels and photoemission from seven groups on silicon. Between channels, a change in the insulator's conduction edge over the channel's valence edge was 0.68 eV off (root mean square), where 0.5 was allowed and predicting no change gives 0.70. A change of insulator was 0.69 eV off for electrons, against 0.64, and 0.87 for holes, against 0.92. Without silica, both were about twice as far off as predicting no change. Against internal photoemission, the conduction edges of insulators other than silica lay 0.5 eV too low on silicon, on average, and 0.5 eV too high on germanium. Barriers for holes were 0.7 eV too high on average, and Al₂O₃'s and HfO₂'s on silicon 0.9 to 2.3 eV too high. Nine of the alloy channels weren't compared, SiGe among them. The channel's gap, which the barrier for electrons subtracts, is unchecked, as are the density, the permittivity and the bonds.", "properties": {}}, "caveats": ["The potential feels no long-range field, and it sets where the ions near the interface end up, and so the interface's dipole. Melting eight pairs again in r²SCAN moved their mean barriers by up to 0.7 eV, and the standard errors leave that out.", "A stack has a gap if r²SCAN gives it over 0.3 eV at its one k-point. The others are averaged in, and the mean is unsound if they are the majority.", "By our own rule, a cell is partly crystallised if its cations' strongest Bragg peak is over half a perfect crystal's. Glassy ones have 0.15 to 0.4 of it, and some lie between.", "The hybrid's gaps of these glasses can miss those of real films by about 2 eV either way. Silica's is 9.9 eV against a measured 8.9 (Afanas'ev and Stesmans, 2000)."], "this_stack": {"electron_barrier_ev": 2.43, "hole_barrier_ev": 0.92, "r2scan_gap_at_one_k_point_ev": 0.042}, "mean_of_all_stacks": {"electron_barrier_ev": 1.969, "hole_barrier_ev": 1.381, "percent_with_a_gap": 60.0}, "partly_crystallised": false, "strongest_bragg_peak_of_the_cations": 0.236, "mean_atom_of_the_channel_faces": {"bonds_to_insulator_anions": 1.75, "bonds_to_insulator_cations": 0.125, "bonds_along_the_face": 0.125, "share_with_under_four_bonds": 0.125}, "largest_force_left_ev_angstrom": 0.454, "quench_ps": 14.1, "structure_from_learned_potential": {"lattice_angstrom": [[11.361, 0.0, 0.0], [0.0, 11.361, 0.0], [0.0, 0.0, 32.011]], "sites_fractional": [["Ge", 0.0606, 0.0391, 0.4473], ["Ge", 0.248, 0.2553, 0.438], ["Ge", 0.0064, 0.492, 0.4428], ["Ge", 0.2117, 0.706, 0.4487], ["Ge", 0.5169, 0.0041, 0.454], ["Ge", 0.7318, 0.2176, 0.4545], ["Ge", 0.4626, 0.4781, 0.4428], ["Ge", 0.762, 0.796, 0.4418], ["Ge", 0.1192, 0.3753, 0.3935], ["Ge", 0.3788, 0.1152, 0.4028], ["Ge", 0.1321, 0.8711, 0.4022], ["Ge", 0.3583, 0.6188, 0.3981], ["Ge", 0.6288, 0.3731, 0.4064], ["Ge", 0.8781, 0.1159, 0.4062], ["Ge", 0.6107, 0.8796, 0.3989], ["Ge", 0.881, 0.6347, 0.4036], ["Ge", 0.9914, 0.2428, 0.3558], ["Ge", 0.2538, 0.9966, 0.3562], ["Ge", 0.0005, 0.7563, 0.3559], ["Ge", 0.2463, 0.4974, 0.3518], ["Ge", 0.5034, 0.2479, 0.3584], ["Ge", 0.7504, 0.9996, 0.3567], ["Ge", 0.4926, 0.7451, 0.3561], ["Ge", 0.7505, 0.5045, 0.3595], ["Ge", 0.125, 0.125, 0.3105], ["Ge", 0.375, 0.375, 0.3105], ["Ge", 0.125, 0.625, 0.3105], ["Ge", 0.375, 0.875, 0.3105], ["Ge", 0.625, 0.125, 0.3105], ["Ge", 0.875, 0.375, 0.3105], ["Ge", 0.625, 0.625, 0.3105], ["Ge", 0.875, 0.875, 0.3105], ["Ge", 0.0, 0.0, 0.2662], ["Ge", 0.25, 0.25, 0.2662], ["Ge", 0.0, 0.5, 0.2662], ["Ge", 0.25, 0.75, 0.2662], ["Ge", 0.5, 0.0, 0.2662], ["Ge", 0.75, 0.25, 0.2662], ["Ge", 0.5, 0.5, 0.2662], ["Ge", 0.75, 0.75, 0.2662], ["Ge", 0.125, 0.375, 0.2218], ["Ge", 0.375, 0.125, 0.2218], ["Ge", 0.125, 0.875, 0.2218], ["Ge", 0.375, 0.625, 0.2218], ["Ge", 0.625, 0.375, 0.2218], ["Ge", 0.875, 0.125, 0.2218], ["Ge", 0.625, 0.875, 0.2218], ["Ge", 0.875, 0.625, 0.2218], ["Ge", 0.0, 0.25, 0.1775], ["Ge", 0.25, 0.0, 0.1775], ["Ge", 0.0, 0.75, 0.1775], ["Ge", 0.25, 0.5, 0.1775], ["Ge", 0.5, 0.25, 0.1775], ["Ge", 0.75, 0.0, 0.1775], ["Ge", 0.5, 0.75, 0.1775], ["Ge", 0.75, 0.5, 0.1775], ["Ge", 0.125, 0.125, 0.1331], ["Ge", 0.375, 0.375, 0.1331], ["Ge", 0.125, 0.625, 0.1331], ["Ge", 0.375, 0.875, 0.1331], ["Ge", 0.625, 0.125, 0.1331], ["Ge", 0.875, 0.375, 0.1331], ["Ge", 0.625, 0.625, 0.1331], ["Ge", 0.875, 0.875, 0.1331], ["Ge", 0.9993, 0.007, 0.0852], ["Ge", 0.2497, 0.2488, 0.0859], ["Ge", 0.0068, 0.499, 0.0897], ["Ge", 0.2469, 0.7548, 0.0869], ["Ge", 0.4978, 0.0037, 0.0866], ["Ge", 0.7533, 0.2446, 0.0858], ["Ge", 0.5075, 0.5009, 0.0885], ["Ge", 0.7485, 0.7487, 0.089], ["Ge", 0.128, 0.3808, 0.0416], ["Ge", 0.3706, 0.1228, 0.0382], ["Ge", 0.13, 0.8892, 0.0397], ["Ge", 0.3898, 0.6372, 0.0471], ["Ge", 0.6409, 0.3845, 0.0424], ["Ge", 0.8741, 0.1241, 0.0346], ["Ge", 0.6264, 0.8762, 0.0453], ["Ge", 0.8807, 0.6238, 0.0476], ["Ge", 0.9729, 0.2951, 0.995], ["Ge", 0.2745, 0.9777, 0.9861], ["Ge", 0.9808, 0.7692, 0.0031], ["Ge", 0.283, 0.5009, 0.004], ["Ge", 0.4942, 0.2744, 0.002], ["Ge", 0.7473, 0.9726, 0.9909], ["Ge", 0.493, 0.7717, 0.9968], ["Ge", 0.8153, 0.4641, 0.0007], ["Sc", 0.939, 0.422, 0.9053], ["O", 0.2928, 0.3362, 0.8192], ["O", 0.5093, 0.7763, 0.5671], ["Sc", 0.0268, 0.4156, 0.6055], ["Sc", 0.5192, 0.8737, 0.7051], ["N", 0.3571, 0.3609, 0.4672], ["Sc", 0.4213, 0.3716, 0.9177], ["Sc", 0.0466, 0.8495, 0.6782], ["N", 0.4323, 0.3159, 0.6294], ["Sc", 0.7235, 0.0454, 0.5241], ["O", 0.1354, 0.5699, 0.7111], ["Sc", 0.5732, 0.7121, 0.6209], ["O", 0.988, 0.2832, 0.6696], ["O", 0.2881, 0.7813, 0.488], ["Sc", 0.0768, 0.9551, 0.776], ["Sc", 0.4546, 0.2455, 0.5135], ["N", 0.7551, 0.7244, 0.6251], ["O", 0.313, 0.7745, 0.8865], ["Sc", 0.966, 0.0707, 0.606], ["N", 0.5914, 0.5562, 0.8666], ["O", 0.0867, 0.3806, 0.5324], ["O", 0.5285, 0.7997, 0.8619], ["N", 0.0392, 0.3056, 0.7561], ["Sc", 0.8849, 0.1896, 0.8588], ["N", 0.69, 0.3081, 0.6275], ["Sc", 0.0193, 0.4329, 0.7056], ["N", 0.494, 0.0504, 0.8807], ["O", 0.9388, 0.0692, 0.8089], ["Sc", 0.9919, 0.5469, 0.5248], ["Sc", 0.6212, 0.2402, 0.7729], ["Sc", 0.7574, 0.703, 0.9395], ["O", 0.812, 0.7513, 0.8828], ["O", 0.02, 0.7844, 0.6188], ["O", 0.0785, 0.7967, 0.8794], ["Sc", 0.3941, 0.1802, 0.8497], ["Sc", 0.1211, 0.1658, 0.9059], ["O", 0.336, 0.3404, 0.5514], ["Sc", 0.8108, 0.6297, 0.6792], ["Sc", 0.2864, 0.2176, 0.5959], ["N", 0.3991, 0.4777, 0.6975], ["O", 0.3306, 0.5785, 0.5417], ["Sc", 0.5666, 0.4298, 0.6561], ["Sc", 0.1908, 0.7449, 0.6011], ["Sc", 0.5567, 0.1942, 0.607], ["Sc", 0.7643, 0.3319, 0.5687], ["Sc", 0.2812, 0.9869, 0.6492], ["O", 0.523, 0.3102, 0.866], ["N", 0.398, 0.885, 0.9721], ["O", 0.2208, 0.8099, 0.6609], ["N", 0.0385, 0.3123, 0.8527], ["N", 0.2684, 0.9007, 0.5776], ["O", 0.2423, 0.1725, 0.6654], ["Sc", 0.0968, 0.146, 0.7023], ["Sc", 0.0363, 0.6748, 0.7509], ["O", 0.0868, 0.013, 0.6543], ["N", 0.9008, 0.7581, 0.7132], ["O", 0.4536, 0.714, 0.7015], ["Sc", 0.7335, 0.9237, 0.6126], ["Sc", 0.5176, 0.9092, 0.9202], ["O", 0.413, 0.6156, 0.7927], ["Sc", 0.4622, 0.6506, 0.8998], ["Sc", 0.2468, 0.4533, 0.512], ["Sc", 0.8648, 0.9374, 0.8494], ["O", 0.9608, 0.0376, 0.7281], ["O", 0.7221, 0.8754, 0.8171], ["Sc", 0.7033, 0.41, 0.8551], ["O", 0.405, 0.0788, 0.6131], ["Sc", 0.1721, 0.6725, 0.9185], ["O", 0.8169, 0.2153, 0.5052], ["N", 0.1267, 0.582, 0.4725], ["O", 0.9374, 0.5229, 0.6495], ["O", 0.3915, 0.3925, 0.9847], ["Sc", 0.0186, 0.2253, 0.5258], ["Sc", 0.3078, 0.3398, 0.673], ["Sc", 0.3689, 0.4834, 0.5957], ["N", 0.7907, 0.3151, 0.8023], ["O", 0.4667, 0.8831, 0.7822], ["N", 0.185, 0.093, 0.7579], ["N", 0.5747, 0.7237, 0.9496], ["N", 0.6053, 0.1293, 0.4752], ["N", 0.1416, 0.1656, 0.4717], ["Sc", 0.2044, 0.9189, 0.8735], ["N", 0.6653, 0.0033, 0.9451], ["Sc", 0.2903, 0.6405, 0.6858], ["Sc", 0.795, 0.0107, 0.7073], ["O", 0.2066, 0.0215, 0.9381], ["Sc", 0.2135, 0.0075, 0.5312], ["Sc", 0.5016, 0.5686, 0.736], ["O", 0.5717, 0.4159, 0.7791], ["Sc", 0.3768, 0.7739, 0.8181], ["O", 0.9061, 0.5159, 0.7432], ["O", 0.8688, 0.4734, 0.5648], ["O", 0.5942, 0.2695, 0.5502], ["Sc", 0.8924, 0.1933, 0.7644], ["Sc", 0.9238, 0.8673, 0.5217], ["Sc", 0.5757, 0.983, 0.8256], ["O", 0.6806, 0.8959, 0.73], ["O", 0.0767, 0.5777, 0.5788], ["N", 0.0236, 0.2941, 0.9426], ["O", 0.0593, 0.9591, 0.4966], ["O", 0.0748, 0.5439, 0.8924], ["O", 0.1985, 0.3788, 0.623], ["N", 0.8595, 0.9797, 0.5639], ["O", 0.9778, 0.0646, 0.889], ["O", 0.366, 0.1063, 0.533], ["O", 0.1215, 0.825, 0.7376], ["Sc", 0.791, 0.794, 0.7639], ["Sc", 0.9755, 0.6734, 0.8518], ["O", 0.0498, 0.7039, 0.9616], ["O", 0.9234, 0.2454, 0.5843], ["Sc", 0.7358, 0.4845, 0.7581], ["O", 0.3825, 0.9823, 0.7038], ["O", 0.0557, 0.5837, 0.8061], ["O", 0.7357, 0.0772, 0.8565], ["N", 0.6653, 0.5309, 0.7023], ["Sc", 0.9095, 0.6608, 0.5976], ["N", 0.7433, 0.1836, 0.7249], ["Sc", 0.4321, 0.7091, 0.5153], ["O", 0.2179, 0.1049, 0.8524], ["O", 0.1242, 0.1307, 0.5664], ["O", 0.621, 0.03, 0.575], ["N", 0.4872, 0.1272, 0.7939], ["O", 0.8427, 0.8321, 0.9789], ["O", 0.8161, 0.5318, 0.949], ["O", 0.5327, 0.5409, 0.6106], ["O", 0.2403, 0.8929, 0.8119], ["O", 0.2946, 0.6182, 0.626], ["Sc", 0.6736, 0.7031, 0.8426], ["O", 0.7843, 0.3028, 0.8956], ["O", 0.944, 0.8108, 0.8049], ["O", 0.2787, 0.2841, 0.9039], ["O", 0.2747, 0.5877, 0.9596], ["O", 0.5429, 0.255, 0.9501], ["N", 0.3521, 0.5108, 0.882], ["O", 0.9133, 0.6998, 0.5348], ["Sc", 0.4508, 0.9515, 0.567], ["Sc", 0.1557, 0.225, 0.8016], ["Sc", 0.4466, 0.4674, 0.8278], ["Sc", 0.3519, 0.0179, 0.7645], ["Sc", 0.8118, 0.2344, 0.664], ["O", 0.5094, 0.5827, 0.4804], ["O", 0.7108, 0.6459, 0.7839], ["O", 0.4928, 0.9161, 0.499], ["N", 0.8187, 0.0542, 0.6469], ["Sc", 0.9642, 0.4256, 0.8049], ["N", 0.7859, 0.899, 0.4816], ["Sc", 0.6332, 0.1491, 0.9053], ["O", 0.5709, 0.8824, 0.6448], ["O", 0.8591, 0.5129, 0.8528], ["Sc", 0.2013, 0.4159, 0.8683]]}, "structure_after_r2scan": {"lattice_angstrom": [[11.361, 0.0, 0.0], [0.0, 11.361, 0.0], [0.0, 0.0, 32.011]], "sites_fractional": [["Ge", 0.0462, 0.0411, 0.4464], ["Ge", 0.2421, 0.2482, 0.4384], ["Ge", 0.022, 0.5152, 0.4385], ["Ge", 0.2271, 0.7076, 0.4496], ["Ge", 0.5183, 0.0103, 0.4528], ["Ge", 0.731, 0.2211, 0.4545], ["Ge", 0.4543, 0.4661, 0.4484], ["Ge", 0.7517, 0.7902, 0.4429], ["Ge", 0.117, 0.3708, 0.3939], ["Ge", 0.3766, 0.1153, 0.4022], ["Ge", 0.1312, 0.8707, 0.4042], ["Ge", 0.3657, 0.6124, 0.3988], ["Ge", 0.6234, 0.3718, 0.407], ["Ge", 0.8719, 0.1199, 0.4041], ["Ge", 0.6074, 0.879, 0.3981], ["Ge", 0.8706, 0.6352, 0.4028], ["Ge", 0.9892, 0.2419, 0.355], ["Ge", 0.2516, 0.9947, 0.3566], ["Ge", 0.0015, 0.7545, 0.3571], ["Ge", 0.2456, 0.497, 0.353], ["Ge", 0.5025, 0.2473, 0.3585], ["Ge", 0.748, 0.9976, 0.3565], ["Ge", 0.4919, 0.7435, 0.3557], ["Ge", 0.7461, 0.5, 0.3592], ["Ge", 0.125, 0.125, 0.3105], ["Ge", 0.375, 0.375, 0.3105], ["Ge", 0.125, 0.625, 0.3105], ["Ge", 0.375, 0.875, 0.3105], ["Ge", 0.625, 0.125, 0.3105], ["Ge", 0.875, 0.375, 0.3105], ["Ge", 0.625, 0.625, 0.3105], ["Ge", 0.875, 0.875, 0.3105], ["Ge", 0.0, 0.0, 0.2662], ["Ge", 0.25, 0.25, 0.2662], ["Ge", 0.0, 0.5, 0.2662], ["Ge", 0.25, 0.75, 0.2662], ["Ge", 0.5, 0.0, 0.2662], ["Ge", 0.75, 0.25, 0.2662], ["Ge", 0.5, 0.5, 0.2662], ["Ge", 0.75, 0.75, 0.2662], ["Ge", 0.125, 0.375, 0.2218], ["Ge", 0.375, 0.125, 0.2218], ["Ge", 0.125, 0.875, 0.2218], ["Ge", 0.375, 0.625, 0.2218], ["Ge", 0.625, 0.375, 0.2218], ["Ge", 0.875, 0.125, 0.2218], ["Ge", 0.625, 0.875, 0.2218], ["Ge", 0.875, 0.625, 0.2218], ["Ge", 0.0, 0.25, 0.1775], ["Ge", 0.25, 0.0, 0.1775], ["Ge", 0.0, 0.75, 0.1775], ["Ge", 0.25, 0.5, 0.1775], ["Ge", 0.5, 0.25, 0.1775], ["Ge", 0.75, 0.0, 0.1775], ["Ge", 0.5, 0.75, 0.1775], ["Ge", 0.75, 0.5, 0.1775], ["Ge", 0.125, 0.125, 0.1331], ["Ge", 0.375, 0.375, 0.1331], ["Ge", 0.125, 0.625, 0.1331], ["Ge", 0.375, 0.875, 0.1331], ["Ge", 0.625, 0.125, 0.1331], ["Ge", 0.875, 0.375, 0.1331], ["Ge", 0.625, 0.625, 0.1331], ["Ge", 0.875, 0.875, 0.1331], ["Ge", 0.9993, 0.0062, 0.0862], ["Ge", 0.2502, 0.2516, 0.0852], ["Ge", 0.0088, 0.4977, 0.0892], ["Ge", 0.2463, 0.7532, 0.0875], ["Ge", 0.4968, 0.0063, 0.0875], ["Ge", 0.7505, 0.244, 0.086], ["Ge", 0.5065, 0.4996, 0.0883], ["Ge", 0.7477, 0.7479, 0.0907], ["Ge", 0.1295, 0.3819, 0.0385], ["Ge", 0.3749, 0.1288, 0.0376], ["Ge", 0.1277, 0.8863, 0.0408], ["Ge", 0.3866, 0.6349, 0.0469], ["Ge", 0.6366, 0.3809, 0.0412], ["Ge", 0.8726, 0.1215, 0.0363], ["Ge", 0.623, 0.8735, 0.0483], ["Ge", 0.8739, 0.6186, 0.0494], ["Ge", 0.9738, 0.2864, 0.9952], ["Ge", 0.2802, 0.9766, 0.9908], ["Ge", 0.9713, 0.7664, 0.0071], ["Ge", 0.2864, 0.5074, 0.9985], ["Ge", 0.4918, 0.2809, 0.9959], ["Ge", 0.7433, 0.9673, 0.9951], ["Ge", 0.4915, 0.7715, 0.9991], ["Ge", 0.8147, 0.455, 0.0025], ["Sc", 0.9228, 0.4071, 0.9057], ["O", 0.2534, 0.3463, 0.8142], ["O", 0.4735, 0.7777, 0.5775], ["Sc", 0.9839, 0.4093, 0.613], ["Sc", 0.4851, 0.8759, 0.7161], ["N", 0.3431, 0.3529, 0.4688], ["Sc", 0.4358, 0.3868, 0.9086], ["Sc", 0.0031, 0.8528, 0.6777], ["N", 0.4001, 0.3033, 0.634], ["Sc", 0.6671, 0.0169, 0.5269], ["O", 0.0918, 0.5764, 0.7119], ["Sc", 0.5335, 0.7102, 0.6334], ["O", 0.9464, 0.2921, 0.6689], ["O", 0.3262, 0.7599, 0.486], ["Sc", 0.0364, 0.9548, 0.776], ["Sc", 0.4253, 0.2419, 0.5195], ["N", 0.7156, 0.7175, 0.6266], ["O", 0.267, 0.7752, 0.887], ["Sc", 0.9286, 0.0692, 0.6082], ["N", 0.5667, 0.5363, 0.8857], ["O", 0.056, 0.3798, 0.5224], ["O", 0.4879, 0.776, 0.8652], ["N", 0.9959, 0.2987, 0.7562], ["Sc", 0.9074, 0.1591, 0.8708], ["N", 0.6581, 0.2998, 0.6296], ["Sc", 0.9788, 0.438, 0.7082], ["N", 0.5052, 0.0398, 0.879], ["O", 0.9371, 0.0781, 0.814], ["Sc", 0.9605, 0.5384, 0.5292], ["Sc", 0.5824, 0.2389, 0.774], ["Sc", 0.7469, 0.6886, 0.9458], ["O", 0.7896, 0.7318, 0.888], ["O", 0.9774, 0.7877, 0.6179], ["O", 0.0301, 0.7932, 0.8813], ["Sc", 0.3924, 0.1649, 0.8529], ["Sc", 0.1475, 0.1665, 0.9125], ["O", 0.3036, 0.3298, 0.5548], ["Sc", 0.7737, 0.633, 0.6822], ["Sc", 0.2458, 0.2127, 0.6027], ["N", 0.3552, 0.489, 0.692], ["O", 0.2936, 0.5668, 0.547], ["Sc", 0.5362, 0.4272, 0.6547], ["Sc", 0.1486, 0.7488, 0.6], ["Sc", 0.5257, 0.1793, 0.6119], ["Sc", 0.734, 0.3224, 0.5708], ["Sc", 0.2429, 0.9942, 0.6613], ["O", 0.5076, 0.3128, 0.8554], ["N", 0.3934, 0.8775, 0.9731], ["O", 0.1815, 0.8195, 0.6594], ["N", 0.019, 0.3123, 0.853], ["N", 0.2248, 0.8815, 0.5637], ["O", 0.2017, 0.1733, 0.6694], ["Sc", 0.0505, 0.1515, 0.7061], ["Sc", 0.9912, 0.679, 0.7529], ["O", 0.0462, 0.0167, 0.6576], ["N", 0.8457, 0.7751, 0.7162], ["O", 0.4215, 0.7205, 0.6968], ["Sc", 0.699, 0.9161, 0.6173], ["Sc", 0.5127, 0.904, 0.9217], ["O", 0.3722, 0.6122, 0.7883], ["Sc", 0.4211, 0.65, 0.9074], ["Sc", 0.2241, 0.4418, 0.5138], ["Sc", 0.8446, 0.8958, 0.8593], ["O", 0.9164, 0.039, 0.7322], ["O", 0.693, 0.8559, 0.8295], ["Sc", 0.6837, 0.3935, 0.859], ["O", 0.3526, 0.0613, 0.6157], ["Sc", 0.14, 0.6777, 0.9189], ["O", 0.8127, 0.2501, 0.5015], ["N", 0.1336, 0.5861, 0.4701], ["O", 0.9005, 0.5278, 0.6518], ["O", 0.3959, 0.4032, 0.978], ["Sc", 0.985, 0.2247, 0.5273], ["Sc", 0.2776, 0.3356, 0.6784], ["Sc", 0.3215, 0.4804, 0.6037], ["N", 0.7462, 0.3266, 0.7997], ["O", 0.4204, 0.8671, 0.7861], ["N", 0.1481, 0.0908, 0.7576], ["N", 0.569, 0.7222, 0.9517], ["N", 0.6108, 0.1306, 0.4731], ["N", 0.1366, 0.1589, 0.4704], ["Sc", 0.157, 0.9245, 0.8733], ["N", 0.6539, 0.9976, 0.9513], ["Sc", 0.2451, 0.6505, 0.6859], ["Sc", 0.7529, 0.9909, 0.7103], ["O", 0.2189, 0.032, 0.9442], ["Sc", 0.1788, 0.0206, 0.5295], ["Sc", 0.4606, 0.5709, 0.7317], ["O", 0.5205, 0.4105, 0.769], ["Sc", 0.3311, 0.7566, 0.823], ["O", 0.8619, 0.5234, 0.743], ["O", 0.8372, 0.4685, 0.5677], ["O", 0.571, 0.2444, 0.5534], ["Sc", 0.8511, 0.1856, 0.7701], ["Sc", 0.9022, 0.8685, 0.5268], ["Sc", 0.5453, 0.9568, 0.8192], ["O", 0.6367, 0.9091, 0.7505], ["O", 0.0411, 0.5664, 0.5814], ["N", 0.014, 0.2757, 0.9411], ["O", 0.0185, 0.9792, 0.4971], ["O", 0.0557, 0.5393, 0.8932], ["O", 0.166, 0.3752, 0.6268], ["N", 0.8189, 0.9788, 0.5655], ["O", 0.0242, 0.0432, 0.8924], ["O", 0.3429, 0.0956, 0.5314], ["O", 0.0783, 0.8234, 0.7357], ["Sc", 0.7492, 0.7843, 0.7723], ["Sc", 0.9472, 0.6521, 0.8538], ["O", 0.0328, 0.6908, 0.9661], ["O", 0.8956, 0.2442, 0.5841], ["Sc", 0.6919, 0.482, 0.7592], ["O", 0.3467, 0.9804, 0.7116], ["O", 0.02, 0.5741, 0.8051], ["O", 0.7685, 0.0497, 0.8727], ["N", 0.6246, 0.5386, 0.7012], ["Sc", 0.8684, 0.6557, 0.5991], ["N", 0.7027, 0.1715, 0.7284], ["Sc", 0.419, 0.674, 0.5295], ["O", 0.221, 0.1023, 0.8515], ["O", 0.096, 0.1346, 0.5687], ["O", 0.5772, 0.0137, 0.582], ["N", 0.4574, 0.1129, 0.7946], ["O", 0.8356, 0.8295, 0.9814], ["O", 0.8077, 0.5177, 0.9507], ["O", 0.49, 0.5425, 0.6117], ["O", 0.1934, 0.8864, 0.8126], ["O", 0.2489, 0.6248, 0.6266], ["Sc", 0.6387, 0.6815, 0.8529], ["O", 0.7752, 0.2838, 0.8959], ["O", 0.9094, 0.7961, 0.806], ["O", 0.2816, 0.2895, 0.9015], ["O", 0.2772, 0.597, 0.9534], ["O", 0.5393, 0.2567, 0.944], ["N", 0.3353, 0.5161, 0.8737], ["O", 0.889, 0.6965, 0.5356], ["Sc", 0.4051, 0.9442, 0.5669], ["Sc", 0.1211, 0.2183, 0.804], ["Sc", 0.3971, 0.4539, 0.8165], ["Sc", 0.3065, 0.0109, 0.7728], ["Sc", 0.7734, 0.2245, 0.6699], ["O", 0.4957, 0.5466, 0.4924], ["O", 0.6705, 0.6317, 0.7928], ["O", 0.5105, 0.937, 0.502], ["N", 0.789, 0.0493, 0.6504], ["Sc", 0.9292, 0.4179, 0.8055], ["N", 0.77, 0.8887, 0.4832], ["Sc", 0.645, 0.132, 0.9082], ["O", 0.5714, 0.8895, 0.6622], ["O", 0.8353, 0.501, 0.8566], ["Sc", 0.1826, 0.4143, 0.8688]]}, "definitions": "The barrier for holes is the channel's valence edge less the insulator's, and that for electrons is the insulator's conduction edge less the channel's. By our own rule, the glass's valence edge passes over one filled level for every 20 anions, which in oxides usually puts it 0.2 to 0.7 eV under the highest, and with nitrogen can put it further. Its conduction edge passes over up to as many empty levels that are spread over fewer than ten atoms.", "run_times": ["r²SCAN and HSE06 on the channel's crystal in our DFT code (8 atoms): 44 s on 16 vCPUs (Intel Xeon).", "melt, quench and vibrations of the glass with PET-MAD, 6 runs (106 atoms): 2,208 to 2,354 s each on 4 vCPUs (AMD EPYC).", "r²SCAN relaxation of the glass in our DFT code, 6 runs (106 atoms): 88 to 335 s each on 16 vCPUs (AMD EPYC, Intel Xeon).", "levels of the glass in our DFT code, once with HSE06 and twice with dielectric-dependent PBE0, 6 runs (106 atoms): 229 to 548 s each on 16 vCPUs (AMD EPYC, Intel Xeon).", "melt and quench of the insulator on the channel with PET-MAD, 10 runs (238 atoms): 615 to 1,277 s each on 16 vCPUs (AMD EPYC, Intel Xeon).", "r²SCAN relaxation of the stack in our DFT code, 10 runs (238 atoms): 431 to 887 s each on 16 vCPUs (Intel Xeon)."]}